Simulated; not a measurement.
{"formula": "CsMnPuI6", "space_group": "P312", "property": "magnetic ground state among collinear orders", "method": {"name": "r²SCAN+U+rVV10 (U = 1.7 eV on Mn)", "program": "dft", "known_error": "On oxides and halides with a U in our tests, it told rightly whether a magnet has a net moment or is an antiferromagnet in 158 of 184, missed measured ordered moments by 0.3 μB on average, and gave an order to 10 of 11 that really have none."}, "notes": ["The moments are spins alone, and a site's is that within a sphere whose radius is about 0.4 of its atom's shortest bond.", "The values with spin–orbit coupling rest on a further run, with no atom moved and the spins started along c. All the others leave it out. A small change in an actinide's spin doesn't show that the coupling matters little.", "A partly filled 5f shell has several states in r²SCAN, and a calculation can end in one that is up to 0.1 eV per atom above the lowest, with another gap and another ranking of the magnetic orders.", "The moments on plutonium are the spins alone, without the orbital moment, which opposes the spin and is usually as large or larger. The real moments on plutonium, and their order, may be quite different, or they may vanish. With five 5f electrons plutonium's real moment is about 1 μB at most, and with six it is zero, so a larger spin here doesn't mean a larger real moment.", "The fillings of the 5f orbitals in these states weren't compared, so some of the difference between them may not be a coupling of the spins.", "r²SCAN puts the filled 5f levels of plutonium too high and the empty ones too low, so the real gap may be much wider than r²SCAN's, as it was by 1.5 to 2 eV in our tests of three dioxides.", "With spin–orbit coupling a gap in r²SCAN+U+rVV10 is usually too narrow, so it needn't be nearer the real one than the gap without."], "caution": "Some of these results are doubtful; see the notes after them.", "structure": {"cell": {"a": 7.714, "c": 8.502}, "sites": [["Cs", "1a", 0, 0, 0], ["Mn", "1d", "1/3", "2/3", 0.5], ["Pu", "1f", "2/3", "1/3", 0.5], ["I", "6l", 0.017, 0.3711, 0.297]], "relaxed_in": "r²SCAN+U+rVV10 (U = 1.7 eV on Mn)", "starting_structure": "a calculated one from the Alexandria database"}, "values": {"magnetic_order": "antiferromagnetic", "kind_of_order_is_decided_in_this_method": true, "net_moment_μB_per_formula_unit": 0.0, "site_moments_μB": {"Mn": [4.63, -4.63], "Pu": [4.92, -4.92], "I": [0.04, -0.04, 0.0]}, "with_spin_orbit": {"sizes_of_spin_moments_μB": {"Mn": 4.63, "Pu": 4.75}}, "without_it_on_the_same_k_points": {"sizes_of_spin_moments_μB": {"Mn": 4.63, "Pu": 4.92}}, "list_of_orders": [{"order": "spins opposed in 2/3 of the Mn–Pu pairs at 4.48 Å and all of the Mn–Mn pairs at 8.37 Å", "energy_meV_per_magnetic_atom": -112}, {"order": "the ground state's order (spins opposed in 2/3 of the Mn–Pu pairs at 4.48 Å and none of the Mn–Mn pairs at 8.37 Å)", "energy_meV_per_magnetic_atom": -112}, {"order": "spins opposed in 1/3 of the Mn–Pu pairs at 4.48 Å and all of the Mn–Mn pairs at 8.37 Å", "energy_meV_per_magnetic_atom": -14.7}, {"order": "spins opposed in all of the Mn–Pu pairs at 4.48 Å and all of the Mn–Mn pairs at 8.37 Å", "energy_meV_per_magnetic_atom": -1.5}, {"order": "parallel spins", "energy_meV_per_magnetic_atom": 0}, {"order": "Mn opposed to Pu (spins opposed in all of the Mn–Pu pairs at 4.48 Å and none of the Mn–Mn pairs at 8.37 Å)", "energy_meV_per_magnetic_atom": 109}]}, "ground_state": {"method": "r²SCAN+U+rVV10", "program": "dft", "energy_above_hull_meV_per_atom": 57}, "notes_on_the_results": {"notes": ["By their coarse meshes of k-points, the list's energies can be several meV off.", "Spins are opposed in 2/3 of the Mn–Pu pairs at 4.45 Å. The spins form alternating (110) layers, 3.9 Å apart.", "This is the lowest state found from eight collinear starts. The list's distances and energies, per Mn or Pu atom, are from rougher runs with fewer k-points, on the structure relaxed from parallel spins. With the two compared states relaxed and with the full k-points, this state lies 114 meV per Mn or Pu atom below parallel spins. The list leaves out further states, from −14.7 up. In the list, the state at +109 is a metal.", "In its magnetic order, a distortion shifts atoms by up to 0.02 Å, which is averaged out in the structure that is given.", "The ground state's band edges weren't searched for again with spin–orbit coupling, so its gap with that may be too wide."]}}